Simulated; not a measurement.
{"formula": "GeSiO4", "space_group": "P3_121", "property": "point defect", "of": {"defect": "interstitial Ge"}, "method": {"name": "r²SCAN supercell at one k-point, searched from several starting structures in PBEsol, corrected for its size, and set against HSE06's band edges", "program": "VASP 6.6.1, with our DFT code for the band edges and the permittivity, and pydefect 0.10.1 for the correction", "known_error": "This sort of defect wasn't checked systematically, but donors' levels deeper than 0.1 eV were 0.4 eV from measured ones on average, and anion vacancies' 0.6 eV; formation energies were 0.5 eV off for Schottky and Frenkel pairs, nearly all in halides, and a like calculation of neutral oxygen vacancies was 0.8 eV off."}, "notes": ["Charges from +4 to −2 were calculated, in a supercell of 72 atoms whose images lie 9.9 Å apart. There, at one mean-value k-point, away from Γ, VASP relaxed 26 defect structures with PBEsol, and then, with r²SCAN, the best at each charge that the defect held. A relaxation stops, often at its first step in the second functional, once it is predicted to gain under 4 meV more in the first or 8 meV in the second, and that gain is counted. One that runs out of steps may have up to 50 meV left. The size correction (after Kumagai and Oba) uses a static permittivity of 5.1 to 5.3 by axis.", "Each charge's spin was chosen in PBEsol, at a k-point that splits degenerate levels, so a higher one may be the true one. Only its likeliest places were calculated, so a lower one may have been missed. Only the nearest neighbours are listed, so longer bonds may be left out.", "The remaining notes are on the crystal's structure and ground state.", "The gap in r²SCAN is typically 20 to 30% too narrow, by our tests."], "caution": "Some of these results are doubtful; see the notes after them.", "values": {"stable_charges": null, "transition_levels": null, "formation_energy_with_fermi_level_at_valence_band_top_eV": null, "formation_energy_with_fermi_level_in_mid_gap_eV": null}, "structure": {"cell": {"a": 4.95, "c": 11.063}, "sites": [["Ge", "3a", 0.4577, 0, "1/3"], ["Si", "3b", 0.4588, 0, "5/6"], ["O", "6c", 0.1063, 0.7015, 0.2791], ["O", "6c", 0.1254, 0.7195, 0.7867]], "relaxed_in": "r²SCAN", "starting_structure": "an ordered model of a disordered alloy, made by putting other elements into a structure from the Materials Project or the Crystallography Open Database and relaxing it with the learned potential PET-OMat"}, "ground_state": {"method": "r²SCAN", "program": "our DFT code", "energy_above_hull_meV_per_atom": 41, "magnetic_order": "none"}, "notes_on_the_results": {"notes": ["The band edges are HSE06's, by our DFT code, 6.5 eV apart. Aligned by the mean electrostatic potential, HSE06's valence-band top lies 0.86 eV below r²SCAN's, and its conduction-band bottom 0.36 eV above r²SCAN's, whose gap is 5.28 eV with the supercell's settings. Unless it is said below, a deep level stays put while those edges move, so its depth changes by that edge's shift.", "The defect's levels aren't settled, since at a charge of −2 the whole cell rearranged. Started from the same rearrangement, the perfect supercell gains nothing that matters in PBEsol, so the rearrangement is the defect's own, and reaches too far for this cell.", "The study goes on without counting those runs of the defect, so none of the numbers below is settled. As the Fermi level rises through the gap, the defect's charge goes from +4 to +2, then 0, then −1, then −2. (+4/+2) lies 0.59 eV above the valence-band top and 5.91 eV below the conduction-band bottom. It takes more than one electron at once (negative U), and there the charge +3 lies 0.23 eV higher. (+2/0) lies 3.74 eV above the valence-band top and 2.76 eV below the conduction-band bottom. It takes more than one electron at once (negative U), and there the charge +1 lies 0.38 eV higher. (0/−1) lies 5.03 eV above the valence-band top and 1.48 eV below the conduction-band bottom. (−1/−2) lies 6.23 eV above the valence-band top and 0.28 eV below the conduction-band bottom.", "At a charge of +2, it has 6 O at 2.19 to 2.58 Å. At a charge of +4, it has 5 O at 1.70 to 1.94 Å, and one Si atom has moved 1.8 Å away from it. At a charge of 0, it has 1 O at 1.87 Å, and 3 O atoms have moved 0.8 to 0.9 Å off their sites. At a charge of −1, with one unpaired electron and 66% of the atoms' spin on two Ge and one O, it has 2 O at 1.81 to 1.90 Å, and one Ge atom has moved 1.3 Å away from it. At a charge of −2, it has 2 O at 1.89 to 1.93 Å, and one Ge atom has moved 1.1 Å away from it.", "Formation energy, not settled: 3.09 eV with the Fermi level in mid-gap (−4.60 eV at the valence-band top and 2.32 eV at the conduction-band bottom), under the conditions of growth that favour the defect most, with a chemical potential, counted from the element at 0 K, of 0.00 eV for Ge, in equilibrium with elemental Ge. Under the conditions that favour it least, it costs 3.25 eV more. Where the energy is below zero, the defect would form until it had moved the Fermi level. These energies put the crystal 41 meV per atom above its competing phases of other formulas, so it is taken as level with them, which narrows the chemical potentials' range or fixes them.", "At a charge of 0 the defect can capture a hole from the valence-band top, which frees 3.37 eV. Its luminescence isn't settled, since its levels aren't, so these numbers are only for information. The atoms then move, by 17.2 amu^½ Å in mass-weighted distance, and give 1.15 eV to phonons, so the emission peaks at 2.22 eV. Of that relaxation, 0.34 eV is the correction for the cell's size, mostly for the ions' polarisation beyond it. The motion and its forces are only those within the cell. By the forces that set off that motion, the phonons' mean energy is 68 meV, and so the Huang–Rhys factor is 17. That makes the band 0.66 eV wide at half its height in the cold, and 0.71 eV at 300 K. The two states' parabolas cross 1.1 eV up, which is the classical barrier to capture without light. Any error in HSE06's gap passes into these energies. This capture is at the level (+1/0), 3.37 eV above the valence-band top and 3.14 eV below the conduction-band bottom. That isn't among the levels above, since the state at a charge of +1 misses being stable by 0.38 eV where it comes nearest. In that state, with one unpaired electron and 64% of the atoms' spin on one Ge and one O, it has 2 O at 1.93 to 2.12 Å.", "At a charge of −2 at least one starting structure didn't settle, or rearranged the whole cell, and is left out. That near the conduction-band bottom, and at so high a charge, (−1/−2) may not lie in the gap at all, given the error of the correction for the cell's size.", "These further numbers aren't settled. Another state at a charge of −2 isn't counted, since the whole cell rearranged. If it is counted, then by r²SCAN's own states, at +4, +3, +2, +1, 0, −1 and −2, (−1/−2) lies 1.26 eV below the conduction-band bottom."]}, "run_times": {"this_property": ["Our DFT code, r²SCAN single point (18 atoms, 50 k-points): 7 s on 4 vCPUs (AMD EPYC).", "Our DFT code, HSE06 single point with band energies (18 atoms, 36 k-points, bands at 1 k-point): 31 s on 16 vCPUs (AMD EPYC).", "Our DFT code, r²SCAN single point with band energies (18 atoms, 108 k-points, bands at 4 k-points): 14 s on 4 vCPUs (AMD EPYC).", "Our DFT code, r²SCAN DFPT Γ-point phonons, permittivity and Born charges with their ground state (18 atoms, 50 k-points, 50-point k-mesh for the density and further k-points of its own for the field's response): 34 s on 16 vCPUs (AMD EPYC).", "pydefect, finite-size charge corrections, 31 runs: 2 to 4 s each on 4 vCPUs (AMD EPYC), summing to 66 s.", "Its runs, timed or not, include those on the perfect crystal, and any on an element, but not those behind its hull of competing phases."]}}